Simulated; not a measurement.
{"formula": "CsMnSbCl6", "space_group": "P312", "property": "effective masses", "method": {"name": "r²SCAN+U+rVV10 without spin–orbit coupling or phonons, as the bare bands' conductivity masses, averaged over each edge's carriers at 300 K", "program": "The DFT code and BoltzTraP2 26.3.1"}, "notes": ["A carrier's mass is the harmonic mean over directions.", "The distance to the next band is the least at one k-point, among the states within 0.1 eV of the edge.", "A density-of-states mass is that of one band with both spins which would hold as many carriers.", "Spin–orbit coupling on its heavy atoms can change the masses markedly.", "The moments are held in their order, which a real crystal may have lost at 300 K. Another order, even of nearly the same energy, can halve or double a heavy mass.", "These masses can depend strongly on the U, and with the same U two codes differed by a quarter in one of our tests. Real carriers in such a crystal may hop as small polarons, which are left out.", "Coordinates of k are in the reciprocal axes of the conventional cell.", "The remaining notes are on the crystal's structure and ground state.", "In our tests on five chlorides and bromides, the gap in r²SCAN with a U was up to 1.5 eV too narrow.", "With spin–orbit coupling a gap in r²SCAN+U+rVV10 is usually too narrow, so it needn't be nearer the real one than the gap without.", "r²SCAN+U+rVV10 can choose the wrong magnetic order, or give one to a crystal that really has none."], "caution": "Some of these results are doubtful; see the notes after them.", "values": {"electron_mass_mₑ": 1.9, "electron_masses_by_direction_mₑ": {"in the ab plane": 1.7, "along c": 2.5}, "electron_density_of_states_mass_mₑ": 2.1, "effective_density_of_conduction_states_at_300_K_per_cm3": 7.9e+19, "conduction_bottom_at": "A", "distance_to_the_next_conduction_band_of_its_spin_eV": 0.15, "distance_to_the_conduction_bottom_of_the_other_spin_eV": 0.02, "hole_mass_mₑ": 33, "hole_masses_by_direction_mₑ": {"in the ab plane": 44, "along c": 22}, "hole_density_of_states_mass_mₑ": 17, "effective_density_of_valence_states_at_300_K_per_cm3": 1.8e+21, "valence_top_at": "near k = (0.25, 0, 0.5)", "distance_to_the_next_valence_band_of_its_spin_eV": 0.21, "distance_to_the_valence_top_of_the_other_spin_eV": 0.06}, "structure": {"cell": {"a": 6.751, "c": 7.649}, "sites": [["Cs", "1a", 0, 0, 0], ["Mn", "1d", "1/3", "2/3", 0.5], ["Sb", "1f", "2/3", "1/3", 0.5], ["Cl", "6l", 0.0131, 0.3785, 0.6952]], "relaxed_in": "r²SCAN+U+rVV10 (U = 1.7 eV on Mn)", "starting_structure": "a calculated one from the Alexandria database"}, "ground_state": {"method": "r²SCAN+U+rVV10", "program": "dft", "energy_above_hull_meV_per_atom": 59, "magnetic_order": "ferromagnetic", "kind_of_order_is_decided_in_this_method": false}, "notes_on_the_results": {"notes": ["The remaining notes are on the crystal's structure and ground state.", "The magnetic order is undecided, since the lowest states are too close to rank with confidence.", "The gap depends on the order: in r²SCAN+U+rVV10 and on the same k-points, another state, with opposed spins and no net moment, has a gap that is 0.06 eV wider."], "on_the_method": {"known_error": "We have no test on magnets or on bands as narrow as its holes', whose masses depend strongly on the functional and the U, and whose real carriers often hop as small polarons."}}, "run_times": {"this_property": ["r²SCAN+U+rVV10 single point with band energies, 6 runs (9 atoms, 192 k-points, spin-polarised): from 11 s (bands at 1 k-point) to 36 s (bands at 320 k-points) on 16 vCPUs (Intel Xeon), summing to 2.5 min.", "BoltzTraP2, band interpolation and Boltzmann transport (9 atoms, 10 bands, 243 irreducible k-points): 5 s on 4 vCPUs (Intel Xeon).", "Together these used 40 vCPU-minutes."]}}